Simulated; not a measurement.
{"formula": "PdAu6Al2", "space_group": "C2/m", "property": "orbital make-up of the electronic states", "method": {"name": "r²SCAN, with Löwdin's projections of the states", "program": "our DFT code", "known_error": "In our tests on 61 crystals, our DFT code and VASP agreed within 0.05 eV on a centre and 1 point on a share nine times in ten, but another choice of orbitals often changes a share by 10 to 60% of itself, and typically moves a centre by 0.1 eV, or by 0.3 for an early metal's d and 0.7 for a metal's p."}, "notes": ["Our DFT code projects the states on free atoms' orbitals, made orthogonal by Löwdin's method, and our own script averages over energy, so counts and shares are approximate.", "A shell's centre is the mean energy of the middle 80% of its filled states, over all its element's atoms, and its marks are the means around their 10% and 90% points. Its count includes its share of the bonds, so a formally empty shell has one too.", "Energies are from the Fermi level, and states are counted down to −12 eV, or −17 for Al 3p. A shell may have gaps between its marks, so its centre is a mean and needn't be a level. Weight in a distant band can pull a mark far out, and the centre too.", "Densities of states are of both spins, and are converged to about 5%, except beside narrow peaks and in dips. Those at the Fermi level are averaged over about 0.1 eV, so beside a steep edge they take in its tail.", "These states are calculated without spin–orbit coupling, which would split Au 5d."], "caution": "Some of these results are doubtful; see the notes after them.", "structure": {"cell": {"a": 12.595, "b": 3.754, "c": 6.568, "beta": 106.58}, "sites": [["Pd", "2a", 0, 0, 0], ["Au", "4i", 0.0997, 0, 0.6582], ["Au", "4i", 0.2073, 0, 0.3357], ["Au", "4i", 0.3344, 0, 0.0034], ["Al", "4i", 0.4477, 0, 0.6925]], "relaxed_in": "r²SCAN", "starting_structure": "a calculated one from the Alexandria database"}, "values": {"filled_shells": {"Pd 4d": {"electrons_per_atom": 9.4, "centre_eV": -3.3, "lower_mark_eV": -5.9, "upper_mark_eV": -1.7}, "Au 5d": {"electrons_per_atom": 9.7, "centre_eV": -4.94, "lower_mark_eV": -6.8, "upper_mark_eV": -2.8}, "Al 3p": {"electrons_per_atom": 2.3, "centre_eV": -4.71, "lower_mark_eV": -8.1, "upper_mark_eV": -0.7}}, "states_at_the_fermi_level_per_eV_per_atom": 0.26, "mean_states_per_eV_per_atom_in_ranges_from_the_fermi_level": {"−1.5 to 0 eV": 0.31, "−0.3 to 0 eV": 0.27, "0 to 0.3 eV": 0.28, "0 to 1.5 eV": 0.27}, "shares_at_the_fermi_level_percent": {"Al 3p": 29, "Au 5d": 21, "Pd 4d": 8, "the rest": 41}, "states_at_the_fermi_level_per_eV_per_atom_of_its_element": {"Pd 4d": 0.2, "Au 5d": 0.083, "Al 3p": 0.34}}, "ground_state": {"method": "r²SCAN", "program": "our DFT code", "energy_above_hull_meV_per_atom": 49, "magnetic_order": "none"}, "notes_on_the_results": {"notes": ["Within 1.5 eV of the Fermi level the density of states, per eV and atom and averaged over about 0.1 eV, is highest (0.42) at −1.40 eV. Within 1.5 eV of the Fermi level it is lowest (0.25) at +1.10 eV.", "The rest of the states lies in shells that aren't named, such as most elements' outer s, or in no orbital, as between the atoms. At the Fermi level it is so large that the named shells are a poor description. Most metals' empty p shells aren't projected on, so their neighbours' counts and shares take in part of that weight.", "The remaining notes are on the crystal's structure and ground state.", "Another structure of this formula, one from Alexandria in space group Fmmm, lies 11 meV per atom below the crystal."]}, "run_times": {"this_property": ["Our DFT code, r²SCAN single point with density of states (9 atoms, 600 k-points, 3,564-point k-mesh for the density of states): 95 s on 16 vCPUs (Intel Xeon)."]}}